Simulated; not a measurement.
{"formula": "YSc2RhIn3Ge2", "space_group": "Amm2", "property": "Bader charges", "method": {"name": "r²SCAN, with Bader's analysis of the density", "program": "our DFT code", "known_error": "In our tests on over 100 crystals, our DFT code's and VASP's mean charges of an element differed by 0.01 e in the median, and by about 0.3 e at most, in perchlorates, where our DFT code's match a calculation with all the electrons."}, "notes": ["A Bader charge is not an oxidation state: in a salt it's usually smaller, and in an alloy it also counts how the atoms share the space.", "Our own script averages the atoms' charges, and gives any maximum of the density on a bond between two like atoms of a non-metal or metalloid to those atoms.", "Electrons between the atoms, as in an electride, count as an atom's unless the density has a maximum there."], "structure": {"cell": {"a": 4.192, "b": 12.397, "c": 7.106}, "sites": [["Y", "2a", 0, 0, 0], ["Sc", "4d", 0, 0.2023, 0.3918], ["Rh", "2a", 0, 0, 0.582], ["In", "2b", 0.5, 0, 0.3436], ["In", "4e", 0.5, 0.1241, 0.7121], ["Ge", "4e", 0.5, 0.1702, 0.0919]], "relaxed_in": "r²SCAN", "starting_structure": "a calculated one from the Open Quantum Materials Database"}, "values": {"mean_charges_e": {"Y": 1.6, "Sc": 1.52, "Rh": -1.45, "In": -0.02, "Ge": -1.56}, "mean_basin_volumes_Å3": {"Y": 16.1, "Sc": 12.8, "Rh": 23.0, "In": 21.6, "Ge": 27.7}}, "ground_state": {"method": "r²SCAN", "program": "our DFT code", "energy_above_hull_meV_per_atom": 51, "magnetic_order": "none"}, "run_times": {"this_property": ["Our DFT code, r²SCAN single point with Bader charges (9 atoms, 480 k-points): 51 s on 4 vCPUs (AMD EPYC)."]}}